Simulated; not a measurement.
{"formula": "Sc2Ni", "space_group": "Fd-3m", "property": "orbital make-up of the electronic states", "method": {"name": "r²SCAN, with Löwdin's projections of the states", "program": "our DFT code", "known_error": "In our tests on 61 crystals, our DFT code and VASP agreed within 0.05 eV on a centre and 1 point on a share nine times in ten, but another choice of orbitals often changes a share by 10 to 60% of itself, and typically moves a centre by 0.1 eV, or by 0.3 for an early metal's d and 0.7 for a metal's p."}, "notes": ["Our DFT code projects the states on free atoms' orbitals, made orthogonal by Löwdin's method, and our own script averages over energy, so counts and shares are approximate.", "A shell's centre is the mean energy of the middle 80% of its filled states, over all its element's atoms, and its marks are the means around their 10% and 90% points. Its count includes its share of the bonds, so a formally empty shell has one too.", "Energies are from the Fermi level, and states are counted down to −12 eV, or −17 for Sc 3d. A shell may have gaps between its marks, so its centre is a mean and needn't be a level. Weight in a distant band can pull a mark far out, and the centre too.", "Densities of states are of both spins, and are converged to about 5%, except beside narrow peaks and in dips. Those at the Fermi level are averaged over about 0.1 eV, so beside a steep edge they take in its tail.", "The rest of the states lies in shells that aren't named, such as most elements' outer s, or in no orbital, as between the atoms. Most metals' empty p shells aren't projected on, so their neighbours' counts and shares take in part of that weight.", "The d shell of Sc is wide enough to take in part of the neighbours' states, so its weight in the filled states and at the Fermi level can be too high.", "The remaining notes are on the crystal's structure and ground state.", "A real form can lie above another if it is made at high pressure or temperature. DFT can also misrank two forms, as r²SCAN puts rutile above anatase, and hcp Co above bcc."], "caution": "The crystal's structure or ground state is in some doubt; see the notes after the results.", "structure": {"origin_choice": 2, "cell": {"a": 12.063}, "sites": [["Sc", "16c", 0, 0, 0], ["Sc", "48f", 0.4389, 0.125, 0.125], ["Ni", "32e", 0.2097, 0.2097, 0.2097]], "relaxed_in": "r²SCAN", "starting_structure": "a calculated one from the Materials Project"}, "values": {"filled_shells": {"Sc 3d": {"electrons_per_atom": 1.9, "centre_eV": -1.43, "lower_mark_eV": -3.1, "upper_mark_eV": -0.3}, "Ni 3d": {"electrons_per_atom": 8.9, "centre_eV": -2.01, "lower_mark_eV": -2.8, "upper_mark_eV": -1.4}}, "states_at_the_fermi_level_per_eV_per_atom": 0.83, "mean_states_per_eV_per_atom_in_ranges_from_the_fermi_level": {"−1.5 to 0 eV": 0.86, "−0.3 to 0 eV": 0.71, "0 to 0.3 eV": 0.87, "0 to 1.5 eV": 1.14}, "shares_at_the_fermi_level_percent": {"Sc 3d": 61, "Ni 3d": 10, "the rest": 29}, "states_at_the_fermi_level_per_eV_per_atom_of_its_element": {"Sc 3d": 0.76, "Ni 3d": 0.24}}, "ground_state": {"method": "r²SCAN", "program": "our DFT code", "energy_above_hull_meV_per_atom": 16, "magnetic_order": "none"}, "notes_on_the_results": {"notes": ["Within 1.5 eV of the Fermi level the density of states, per eV and atom and averaged over about 0.1 eV, is highest (2.08) at +1.10 eV. It stays above half of that from +0.88 to +1.28 eV. Within 1.5 eV of the Fermi level it is lowest (0.63) at +1.40 eV.", "The remaining notes are on the crystal's structure and ground state.", "The crystal lies 16 meV per atom above another structure of this formula, one built by analogy with a form of Sc₂Pt, in space group Pnma."]}, "run_times": {"this_property": ["Our DFT code, r²SCAN single point with density of states (24 atoms, 5×5×5 k-mesh, 10×10×10 k-mesh for the density of states): 36 s on 16 vCPUs (AMD EPYC)."]}}